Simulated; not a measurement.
{"formula": "FeAuTe4", "space_group": "C2/m", "property": "orbital make-up of the electronic states", "method": {"name": "r²SCAN+rVV10, with Löwdin's projections of the states", "program": "our DFT code", "known_error": "In our tests on 61 crystals, our DFT code and VASP agreed within 0.05 eV on a centre and 1 point on a share nine times in ten, but another choice of orbitals often changes a share by 10 to 60% of itself, and typically moves a centre by 0.1 eV, or by 0.3 for an early metal's d and 0.7 for a metal's p."}, "notes": ["Our DFT code projects the states on free atoms' orbitals, made orthogonal by Löwdin's method, and our own script averages over energy, so counts and shares are approximate.", "A shell's centre is the mean energy of the middle 80% of its filled states, over all its element's atoms, and its marks are the means around their 10% and 90% points. Its count includes its share of the bonds, so a formally empty shell has one too.", "Energies are from the Fermi level, and states are counted down to −12 eV, or −17 for Te 5s and Te 5p. A shell may have gaps between its marks, so its centre is a mean and needn't be a level. Weight in a distant band can pull a mark far out, and the centre too.", "Densities of states are of both spins, and are converged to about 5%, except beside narrow peaks and in dips. Those at the Fermi level are averaged over about 0.1 eV, so beside a steep edge they take in its tail.", "The rest of the states lies in shells that aren't named, such as most elements' outer s, or in no orbital, as between the atoms. Most metals' empty p shells aren't projected on, so their neighbours' counts and shares take in part of that weight.", "These states are calculated without spin–orbit coupling, which would split Au 5d and Te 5p.", "The remaining notes are on the crystal's structure and ground state.", "r²SCAN+rVV10 can give a metal moments that are too large, or that the real one lacks, and can choose the wrong order."], "values": {"filled_shells": {"Fe 3d": {"electrons_per_atom": 6.6, "centre_eV": -3.06, "lower_mark_eV": -4.6, "upper_mark_eV": -0.7}, "Au 5d": {"electrons_per_atom": 9.5, "centre_eV": -4.98, "lower_mark_eV": -6.0, "upper_mark_eV": -3.2}, "Te 5s": {"electrons_per_atom": 1.9, "centre_eV": -11.62, "lower_mark_eV": -13.0, "upper_mark_eV": -7.0}, "Te 5p": {"electrons_per_atom": 4.3, "centre_eV": -3.35, "lower_mark_eV": -6.1, "upper_mark_eV": -0.9}}, "states_at_the_fermi_level_per_eV_per_atom": 0.48, "mean_states_per_eV_per_atom_in_ranges_from_the_fermi_level": {"−1.5 to 0 eV": 0.57, "−0.3 to 0 eV": 0.52, "0 to 0.3 eV": 0.48, "0 to 1.5 eV": 0.66}, "shares_at_the_fermi_level_percent": {"Te 5p": 63, "Fe 3d": 24, "Au 5d": 4, "Te 5s": 2, "the rest": 7}, "states_at_the_fermi_level_per_eV_per_atom_of_its_element": {"Fe 3d": 0.68, "Au 5d": 0.12, "Te 5s": 0.017, "Te 5p": 0.46}}, "structure": {"cell": {"a": 12.879, "b": 4.004, "c": 7.122, "beta": 123.6}, "sites": [["Fe", "2a", 0, 0, 0], ["Au", "2d", 0, 0.5, 0.5], ["Te", "4i", 0.1464, 0, 0.8439], ["Te", "4i", 0.3735, 0, 0.7014]], "relaxed_in": "r²SCAN+rVV10", "starting_structure": "a calculated one from the Alexandria database"}, "ground_state": {"method": "r²SCAN+rVV10", "program": "our DFT code", "energy_above_hull_meV_per_atom": 53, "magnetic_order": "ferromagnetic"}, "notes_on_the_results": {"notes": ["Within 1.5 eV of the Fermi level the density of states, per eV and atom and averaged over about 0.1 eV, is highest (0.90) at +0.75 eV. Within 1.5 eV of the Fermi level it is lowest (0.47) at +0.05 eV."]}, "run_times": {"this_property": ["Our DFT code, r²SCAN+rVV10 single point with density of states (6 atoms, 10×10×10 k-mesh, 19×19×19 k-mesh for the density of states, spin-polarised): 3.2 min on 16 vCPUs (AMD EPYC)."]}}